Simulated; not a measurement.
{"formula": "Ba4CaMg", "space_group": "P4/mmm", "property": "surface energy and work function", "of": {"face": "(0 0 1)", "terminations": ["Ba, with Ca at 2.80 Å beneath it as cut", "Ba, with Mg at 2.10 Å beneath it as cut"]}, "method": {"name": "r²SCAN on a slab", "program": "dft", "known_error": "In our r²SCAN tests on four faces of Fe and Ni, work functions were 0.25 to 1.0 eV too low, and Fe's mean surface energy matched measurement; other magnets' are untested."}, "notes": ["The slab was started in the crystal's magnetic order, and no other was tried at the face.", "The surface stress is rough: in our test on one face of a metal, it went from 0.8 to 1.9 N/m with the mesh and the thickness.", "The cut breaks 20.4 Ba–Ba (4.65 to 4.66 Å) bonds per nm², for the two new faces together.", "The slab's two sides differ, so its energy and stress are their means, and any pair of numbers is in the order of the terminations.", "The slab is bare and stoichiometric. A learned potential (PET-OMat) chose its cut and starting positions, from which r²SCAN relaxed it, with its middle held. A reconstruction may have been missed, and no other thickness was tried."], "caution": "Some of these results are doubtful; see the notes after them.", "values": {"mean_surface_energy_J_per_m2": 0.27, "work_function_eV": [2.29, 2.45], "mean_tensile_surface_stress_averaged_over_directions_N_per_m": 0.2, "outer_atoms_move_out_from_slab_middle_A": [{"Ba": -0.07}, {"Ba": 0.0}]}, "structure": {"cell": {"a": 4.433, "c": 16.691}, "sites": [["Ba", "2g", 0, 0, 0.3739], ["Ba", "2h", 0.5, 0.5, 0.1678], ["Ca", "1a", 0, 0, 0], ["Mg", "1d", 0.5, 0.5, 0.5]], "relaxed_in": "r²SCAN", "starting_structure": "a calculated one from the Alexandria database", "slab": {"atoms": 12, "thickness_A": 16.7, "surface_cell": {"a": 4.44, "b": 8.85, "gamma": 90.0}}}, "ground_state": {"method": "r²SCAN", "program": "dft", "energy_above_hull_meV_per_atom": 22, "magnetic_order": "antiferromagnetic"}, "notes_on_the_results": {"notes": ["The atoms of so soft a crystal can stay where the learned potential left them, with forces under the limit, so the outer atoms' moves are unsure.", "The remaining notes are on the crystal's structure and ground state.", "DFT often gives a metal weak moments that the real one lacks, so this one's may not be real.", "In its magnetic order, a distortion shifts atoms by up to 0.02 Å, which is averaged out in the structure that is given."]}, "run_times": {"this_property": ["The learned potential PET-OMat, first guess at the structure, which DFT may not use (12 atoms): 10 s on 4 vCPUs (Intel Xeon).", "The learned potential PET-OMat, screening and relaxations of candidate slabs, 3 runs (at most 96 atoms): from 35 s (1 face) to 2.6 min (13 faces) on 16 vCPUs, summing to 3.9 min.", "r²SCAN relaxation in a fixed cell, 7 runs (spin-polarised, cell with vacuum): from 77 s (12 atoms, 45 k-points, 5 steps) to 27 min (36 atoms, 15 k-points, 5 steps) on 16 vCPUs, summing to 82 min.", "r²SCAN single point, 10 runs (spin-polarised): from 85 s (12 atoms, 91 k-points, cell with vacuum) to 19 min (36 atoms, 28 k-points, cell with vacuum) on 16 vCPUs, summing to 75 min.", "Together these used 43 vCPU-hours.", "These runs were for 7 cuts of its faces together."]}}